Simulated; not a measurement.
{"formula": "TiMoZn2", "space_group": "P4/mmm", "property": "plasma frequency and Fermi velocity", "method": {"name": "r²SCAN", "program": "The DFT code and BoltzTraP2 26.3.1", "known_error": "In our tests on 28 metals, its plasma frequencies missed the measured ones by 13% in the median and were mostly too high, most of all in the magnets Fe and FeSn, at 1.7 and 2.6 times the measured."}, "notes": ["BoltzTraP2 interpolated the bands from 308 irreducible k-points. The sums over the Fermi surface are at 300 K, without spin–orbit coupling. The plasma frequency is Drude's, unscreened. All electrons are taken to have one mean free path λ, which isn't calculated. Correlations that make electrons heavier are left out."], "values": {"plasma_frequency_eV": 4.19, "rms_fermi_velocity_1e5_m_per_s": 4.41, "resistivity_times_mean_free_path_1e-16_ohm_m2": 13.3, "lowest_plasma_frequency_eV": 2.98, "highest_plasma_frequency_eV": 4.68, "resistivity_times_mean_free_path_along_best_axis_1e-16_ohm_m2": 11.3, "resistivity_times_mean_free_path_along_worst_axis_1e-16_ohm_m2": 20.7}, "structure": {"cell": {"a": 3.749, "c": 4.159}, "sites": [["Ti", "1a", 0, 0, 0], ["Mo", "1c", 0.5, 0.5, 0], ["Zn", "2e", 0, 0.5, 0.5]], "relaxed_in": "r²SCAN", "starting_structure": "a calculated one from the Alexandria database"}, "ground_state": {"method": "r²SCAN", "program": "dft", "energy_above_hull_meV_per_atom": 82, "magnetic_order": "none"}, "notes_on_the_results": {"notes": ["The plasma frequency is 4.68 eV in the ab plane and 2.98 along c, with a root mean square of 4.19. On their own k-mesh, these sums have 0.51 states per eV and atom at the Fermi level.", "The resistivity times λ is 11.3 × 10⁻¹⁶ Ω m² in the ab plane and 20.7 along c, with a harmonic mean of 13.3."]}, "run_times": {"this_property": ["r²SCAN single point with band energies, 3 runs (4 atoms, 720 k-points): from 8 s (bands at 129 k-points) to 20 s (bands at 308 k-points) on 4 vCPUs (Intel Xeon), summing to 39 s.", "BoltzTraP2, band interpolation and Boltzmann transport, 2 runs (4 atoms, 4 bands): 5 s (129 irreducible k-points) and 5 s (308 irreducible k-points) on 4 vCPUs (Intel Xeon).", "Together these used 3.3 vCPU-minutes."]}}